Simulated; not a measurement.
{"formula": "CoV2O6·2H2O", "space_group": "Pnma", "property": "a calculation that gave no result", "of": {"calculation": "Bader's analysis"}, "method": {"name": "Bader's analysis, for the crystal as relaxed in r²SCAN+U (U = 2.3 eV on Co and 1 eV on V)", "program": "dft"}, "notes": ["The remaining notes are on the crystal's structure and ground state.", "In our tests on oxides, the gap in r²SCAN with a U missed measured ones by 0.5 eV on average, and was about as often too wide as too narrow.", "r²SCAN+U can choose the wrong magnetic order, or give one to a crystal that really has none."], "caution": "The crystal's structure or ground state is in some doubt; see the notes after the results.", "structure": {"cell": {"a": 5.59, "b": 10.695, "c": 11.789}, "sites": [["Co", "4c", 0.0174, 0.25, 0.0394], ["V", "8d", 0.1917, 0.5301, 0.1736], ["O", "4c", 0.1922, 0.25, 0.3739], ["O", "4c", 0.3456, 0.25, 0.9476], ["O", "8d", 0.0048, 0.0703, 0.7113], ["O", "8d", 0.1198, 0.6131, 0.0624], ["O", "8d", 0.1662, 0.1204, 0.1447], ["H", "4c", 0.0429, 0.25, 0.4157], ["H", "4c", 0.161, 0.25, 0.2933], ["H", "8d", 0.1138, 0.678, 0.4006]], "relaxed_in": "r²SCAN+U (U = 2.3 eV on Co and 1 eV on V)", "starting_structure": "a measured one from the Crystallography Open Database"}, "ground_state": {"method": "r²SCAN+U", "program": "dft", "energy_above_hull_meV_per_atom": 0, "magnetic_order": "antiferromagnetic", "kind_of_order_is_decided_in_this_method": false}, "notes_on_the_results": {"notes": ["The DFT code has no result, since this run didn't finish.", "The remaining notes are on the crystal's structure and ground state.", "The magnetic order is undecided, since the lowest states are too close to rank with confidence.", "The gap depends on the order: in r²SCAN+U and on the same k-points, another state, with a net moment of 1.5 μB per formula unit, has a gap that is 0.07 eV narrower."]}, "run_times": {"this_calculation": ["r²SCAN+U single point with Bader charges, stopped by an error, 3 runs (60 atoms, 60 k-points, spin-polarised): 4.9 to 18 min each on 16 vCPUs (AMD EPYC), summing to 27 min."]}}